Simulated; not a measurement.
{"formula": "Na2CrSb2S6", "space_group": "C2/m", "property": "Mössbauer parameters", "of": {"nucleus": "121Sb"}, "method": {"name": "r²SCAN", "program": "dft", "known_error": "In our tests its isomer shifts missed 16 measured ones by 0.5 mm/s on average, and its quadrupole couplings missed 83 measured ones of various elements, three of them Sb's, by 10% in the median."}, "notes": ["The parameters are for atoms at rest. Velocities are for the γ ray of 37.13 keV. The coupling is eQVzz, for the ground level's tabulated quadrupole moment Q of −543 mb (Stone, IAEA, INDC(NDS)-0833, 2021).", "The hyperfine field rests on the calculated magnetic order, leaves out its orbital and dipolar parts, and isn't given as a value. At Sb in Pd₂MnSb it was 15% too large (Phys. Rev. C 13, OSTI 7362589).", "The isomer shift is against InSb, from the density at the nucleus by a straight line that is fitted to the measured shifts of 16 sites. In our tests that line put InSb itself at +0.47 mm/s, and not at zero. How well it ranks similar crystals hasn't been tested.", "Spin–orbit coupling is left out, which can move the gradients at and beside Sb. In our tests it moved some heavy elements' by next to nothing, and Bi's in Bi₂Se₃ by over half.", "The gradients are those of the magnetic state, whose order, uneven filling of the orbitals or slight distortion can give a site a gradient or an asymmetry that the structure's symmetry forbids.", "The remaining notes are on the crystal's structure and ground state.", "Without a U, r²SCAN can turn an insulating sulfide or selenide with moments into a metal, as r²SCAN did GaV₄S₈ in our tests, though most such metals had no gap in HSE06 either.", "r²SCAN can give a metal moments that are too large, or that the real one lacks, and can choose the wrong order."], "caution": "The crystal's structure or ground state is in some doubt; see the notes after the results.", "structure": {"cell": {"a": 6.62, "b": 11.078, "c": 7.107, "beta": 108.76}, "sites": [["Na", "4g", 0, 0.1754, 0], ["Cr", "2c", 0, 0, 0.5], ["Sb", "4h", 0, 0.3325, 0.5], ["S", "4i", 0.2191, 0, 0.286], ["S", "8j", 0.2255, 0.1546, 0.7126]], "relaxed_in": "r²SCAN", "starting_structure": "a calculated one from the Alexandria database"}, "values": {"sites": {"Sb": {"isomer_shift_mm_per_s": -6.64, "quadrupole_coupling_mm_per_s": -2.26, "Vzz_1e21_V_per_m2": 5.15, "asymmetry": 0.6, "Vzz_axis": "at 81° to its shortest bond (to S)", "contact_hyperfine_field_T": null}}}, "ground_state": {"method": "r²SCAN", "program": "dft", "energy_above_hull_meV_per_atom": 58, "magnetic_order": "ferromagnetic", "kind_of_order_is_decided_in_this_method": false}, "notes_on_the_results": {"notes": ["At Sb the calculation gives a contact hyperfine field of −151.3 T, counted as positive along the crystal's net spin moment.", "By Löwdin's projections, Sb's valence shell holds 1.84 s and 2.31 p electrons, of which the p orbital along the axis of Vzz holds 0.75 electrons, and the two across it 0.78 each on average. These counts move charge from anions to cations, so they compare only between sites with like neighbours, and to about 0.03 electron. In our tests an imbalance of under 0.2 electron followed the gradient poorly. In a few test crystals an s electron was worth about −19 mm/s of shift, and a p electron +1.", "The remaining notes are on the crystal's structure and ground state.", "The magnetic order is undecided, since the lowest states are too close to rank with confidence.", "The ground state's Fermi level lies about 0.5 eV below a gap of about 0.6 eV, with 1 hole between them for every 11 atoms."]}, "run_times": {"this_property": ["r²SCAN single point with electric field gradients, 2 runs (11 atoms, spin-polarised): 38 s (800 k-points) and 62 s (384 k-points) on 16 vCPUs.", "r²SCAN single point (11 atoms, 384 k-points, spin-polarised): 1.7 min on 16 vCPUs (Intel Xeon).", "Together these used 54 vCPU-minutes."]}}